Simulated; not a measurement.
{"material": "amorphous SiO₂/largely crystalline HfO₂ with an oxide layer of 50% Nb and 50% Ti", "family": "dipole layers between amorphous silica and largely crystalline hafnia", "design": {"dopant": "Nb", "codopant": "Ti", "share": 50}, "added_cations_1e14_per_cm2": {"Nb": 3.63, "Ti": 3.63}, "method": "Learned potentials made this structure. NEP89 quenched the two films, and PET-MAD relaxed them, and then, with every mass set to 25 u, melted the middle of the stack at 5000 K, held it at 3200 K for 4.5 ps, cooled it to 1400 K in 9 ps and then to 100 K, and relaxed it. r²SCAN at 500 eV (PAW, Γ point, dipole correction) then relaxed it for up to 12 steps, towards 0.12 eV/Å. Atoms tagged 0 stayed where the potentials put them, and those tagged 2 moved as one body. The undoped stacks' and crystalline oxides' values were calculated beforehand in the DFT code, with the same PAW files. A threshold shift is the vacuum step of a blank, which is the same stack with a layer of HfO₂, less this stack's.", "check_against_measurements": "This method missed its check: for six elements, differences between mean shifts were 0.32 V off, where 0.25 was allowed and predicting no change gives 0.44. That supports a large change's direction, and not its size. The other quantities are unchecked. No measured shift was compared for Nb. Measured with Ti alone, in other stacks: about +0.25 V for 1 nm of its oxide (Maeng et al., Applied Physics Letters 96, 082905, 2010).", "limits": "There is no silicon channel, gate metal or fixed charge, and the layer was put at the interface by hand. The potentials have no explicit long-range electrostatics. PET-MAD's energies favour large dipoles more than r²SCAN's do, so it probably exaggerates differences between layers. The slab's free faces can set its gap. The melt's height is fixed by an assumed volume for each oxide, which the added thickness mostly repeats.", "note": "This is one small glass. Its step scatters from glass to glass by 0.6 to 1.2 V, depending on the layer, so only the mean of many is a prediction. A state's shares are as the DFT code divides it among the atoms, and another division would give other shares.", "zero_of_the_shifts": "The blank only adds HfO₂ to HfO₂, which should shift nothing, yet its vacuum step lies 0.26 ± 0.05 V from that of the stack with no layer, for an unknown cause. So the zero of these shifts is unsure by about that much, and those from the blank were mostly more negative than the measured ones. This layer's mean shift is negative from the blank and positive from the stack with no layer, so the calculation doesn't show which way it moves a threshold.", "threshold_shift_of_all_cells_V": {"mean": -0.101, "standard_error": 0.06, "cells": 127, "mean_from_the_stack_with_no_layer": 0.162}, "r2SCAN": {"vacuum_step_hafnia_less_silica_eV": -1.85, "slab_gap_eV": 3.375, "highest_filled_state_shares": {"Si": 0.0, "O": 0.95, "Hf": 0.01, "Nb": 0.01, "Ti": 0.02}, "lowest_empty_state_shares": {"Si": 0.0, "O": 0.22, "Hf": 0.02, "Nb": 0.23, "Ti": 0.53}, "threshold_shift_V": 0.223, "largest_force_left_eV_per_angstrom": 0.528, "dopants": {"Nb": {"effective_coordination_number": 4.96, "oxygen_bond_angstrom": 1.944, "share_of_its_oxygens_on_Si": 0.26, "share_of_its_oxygens_on_Hf": 0.53}, "Ti": {"effective_coordination_number": 4.28, "oxygen_bond_angstrom": 1.868, "share_of_its_oxygens_on_Si": 0.2, "share_of_its_oxygens_on_Hf": 0.53}}, "Si_O_Si_bridges": 44, "oxygens_on_one_Si": 8, "O_O_bonds": 0}, "structure_from_the_learned_potentials": {"cell_angstrom": [10.5, 10.5, 29.0], "elements": "Si Si O O Si O O Si O Si Si Si O O O O Si Si O O O O Si O O O O O Si O Si O O O O O Si O Si O Si O O O O O O O O O Si O Si Si Si Si O Si O O O O O Si Si O O O O O O Si O O O O O O Hf O O O O O Hf O O Hf O Hf O O Hf O O O Hf Hf O Hf Hf O O Hf O O O O Hf Hf O Hf Hf Hf O O O O Hf O O O O O O O Hf O Hf Hf O O Hf O O O O Hf Hf Hf O Hf O O O O O O Nb O O O O Nb O Ti O Ti Ti Nb Ti Nb O O O O O O O O", "tags": "10011110111001011101001010100101101010011100011111101000111000010011101011221221211222222111112112122221121222212121111222111111212221212121112211111111111111111111111111", "positions_angstrom": [[4.293, 3.643, 13.504], [10.06, 7.42, 6.205], [2.42, 7.739, 7.344], [3.812, 7.626, 9.449], [7.342, 0.061, 12.186], [0.532, 3.504, 9.281], [6.091, 6.067, 9.343], [6.4, 3.985, 6.752], [6.35, 10.443, 10.872], [2.447, 1.909, 11.902], [8.026, 2.566, 11.09], [7.18, 6.887, 5.899], [9.618, 8.591, 7.257], [1.796, 1.146, 13.161], [2.889, 2.609, 8.268], [0.501, 9.703, 10.034], [0.342, 3.816, 10.859], [7.249, 4.925, 9.441], [6.654, 5.325, 5.809], [0.222, 5.373, 11.27], [2.307, 5.9, 5.548], [6.117, 7.909, 5.168], [4.603, 6.26, 9.948], [0.992, 3.598, 6.742], [4.073, 4.685, 9.812], [8.722, 7.001, 5.339], [9.537, 7.677, 11.209], [6.251, 1.048, 8.316], [8.091, 9.01, 7.622], [5.365, 2.436, 17.776], [3.432, 8.661, 8.194], [2.35, 0.988, 10.521], [8.854, 10.085, 11.786], [0.709, 1.144, 8.189], [7.01, 3.728, 10.55], [4.889, 4.062, 7.321], [9.262, 6.094, 11.369], [2.571, 5.163, 8.022], [4.986, 8.916, 5.794], [0.62, 9.16, 12.617], [1.574, 0.21, 9.278], [9.636, 7.888, 16.549], [0.806, 8.001, 5.301], [0.138, 6.085, 6.966], [6.625, 2.439, 6.171], [4.02, 3.048, 14.999], [8.211, 1.526, 9.856], [4.714, 8.416, 16.053], [9.496, 3.108, 11.424], [8.56, 5.686, 9.955], [1.533, 8.252, 13.576], [2.778, 10.134, 8.187], [10.122, 9.169, 11.35], [1.266, 2.675, 8.077], [3.678, 4.028, 8.388], [6.469, 0.862, 6.691], [0.695, 7.099, 14.383], [3.832, 6.507, 12.842], [3.915, 2.502, 12.385], [7.447, 4.266, 7.951], [7.717, 10.283, 6.635], [4.834, 8.659, 7.4], [3.55, 8.438, 5.107], [7.122, 0.387, 9.514], [1.484, 5.181, 6.796], [7.299, 7.582, 7.385], [1.624, 3.257, 11.621], [7.888, 9.519, 9.109], [6.709, 9.683, 13.397], [5.354, 0.035, 5.766], [2.527, 7.418, 12.62], [2.321, 7.546, 5.729], [0.228, 2.276, 15.205], [5.299, 4.451, 19.649], [3.806, 4.542, 23.842], [6.252, 8.036, 23.89], [7.985, 1.127, 20.072], [6.571, 6.284, 22.078], [7.688, 1.036, 22.358], [1.514, 4.909, 16.628], [3.85, 6.281, 21.881], [0.089, 4.549, 19.857], [2.783, 8.113, 20.246], [9.105, 9.784, 21.881], [7.689, 4.535, 22.364], [9.059, 8.036, 23.838], [3.805, 1.037, 23.833], [2.44, 8.033, 22.359], [6.247, 1.031, 23.882], [9.206, 2.902, 16.233], [5.312, 1.127, 20.003], [10.493, 8.051, 20.026], [9.509, 9.833, 19.842], [3.432, 5.018, 13.344], [9.053, 1.038, 23.834], [0.352, 9.858, 18.198], [1.541, 8.079, 18.625], [10.353, 6.284, 23.467], [0.285, 6.319, 18.219], [2.44, 4.535, 22.364], [5.105, 9.782, 23.461], [6.57, 2.786, 22.075], [1.325, 9.784, 22.08], [6.714, 4.771, 18.099], [8.04, 3.116, 18.147], [6.25, 4.531, 23.893], [8.413, 5.583, 12.678], [9.099, 2.789, 21.881], [5.102, 6.282, 23.469], [2.437, 1.036, 22.362], [3.85, 2.792, 21.883], [9.319, 6.294, 19.782], [7.691, 8.034, 22.363], [4.164, 2.763, 19.726], [1.321, 6.283, 22.072], [0.019, 1.139, 19.977], [2.705, 6.221, 18.536], [7.951, 7.99, 20.244], [9.33, 2.889, 19.747], [9.057, 4.542, 23.839], [3.853, 9.782, 21.877], [1.32, 2.784, 22.072], [2.72, 1.039, 20.134], [5.727, 9.849, 18.327], [2.756, 4.394, 20.189], [4.512, 0.451, 16.013], [1.455, 1.086, 18.474], [7.279, 9.044, 16.127], [10.352, 9.783, 23.468], [4.228, 6.265, 19.785], [1.002, 8.032, 23.889], [0.996, 1.036, 23.891], [5.102, 2.784, 23.468], [0.185, 2.79, 18.019], [1.0, 4.532, 23.889], [7.998, 6.336, 18.257], [3.809, 8.035, 23.832], [4.255, 9.846, 19.809], [10.351, 2.785, 23.466], [6.73, 8.066, 18.572], [5.294, 8.052, 20.052], [6.865, 1.03, 18.34], [6.576, 9.783, 22.07], [9.099, 6.286, 21.881], [7.246, 6.868, 14.654], [5.851, 4.187, 13.427], [7.448, 1.694, 12.356], [8.316, 1.082, 16.739], [7.395, 4.852, 14.279], [8.262, 3.253, 14.5], [2.95, 9.76, 18.224], [8.036, 4.581, 20.235], [2.102, 0.883, 16.396], [1.539, 4.615, 18.458], [4.794, 7.348, 13.813], [1.04, 0.751, 14.783], [2.812, 2.804, 18.123], [3.206, 9.332, 16.236], [3.93, 1.998, 16.457], [0.212, 6.428, 16.088], [8.965, 9.648, 16.468], [6.165, 8.324, 14.685], [1.944, 7.937, 16.665], [2.285, 9.351, 14.548], [10.081, 10.182, 15.134], [5.492, 6.465, 18.141], [6.719, 4.677, 16.119], [9.463, 5.068, 15.874], [4.725, 6.434, 11.524], [8.222, 9.65, 18.345]]}, "structure_after_r2SCAN": {"cell_angstrom": [10.5, 10.5, 29.0], "elements": "Si Si O O Si O O Si O Si Si Si O O O O Si Si O O O O Si O O O O O Si O Si O O O O O Si O Si O Si O O O O O O O O O Si O Si Si Si Si O Si O O O O O Si Si O O O O O O Si O O O O O O Hf O O O O O Hf O O Hf O Hf O O Hf O O O Hf Hf O Hf Hf O O Hf O O O O Hf Hf O Hf Hf Hf O O O O Hf O O O O O O O Hf O Hf Hf O O Hf O O O O Hf Hf Hf O Hf O O O O O O Nb O O O O Nb O Ti O Ti Ti Nb Ti Nb O O O O O O O O", "tags": "10011110111001011101001010100101101010011100011111101000111000010011101011221221211222222111112112122221121222212121111222111111212221212121112211111111111111111111111111", "positions_angstrom": [[4.489, 3.758, 13.348], [10.06, 7.42, 6.205], [2.42, 7.739, 7.344], [3.803, 7.644, 9.455], [7.623, 0.178, 12.174], [0.527, 3.538, 9.243], [6.09, 6.093, 9.238], [6.4, 3.985, 6.752], [6.558, 10.492, 10.932], [2.563, 2.096, 11.77], [8.123, 2.69, 11.077], [7.18, 6.887, 5.899], [9.618, 8.591, 7.257], [1.888, 1.368, 13.033], [2.889, 2.609, 8.268], [0.628, 9.745, 9.993], [0.405, 3.939, 10.801], [7.294, 5.018, 9.385], [6.654, 5.325, 5.809], [0.241, 5.505, 11.15], [2.307, 5.9, 5.548], [6.117, 7.909, 5.168], [4.643, 6.3, 9.925], [0.992, 3.598, 6.742], [4.085, 4.728, 9.809], [8.722, 7.001, 5.339], [9.635, 7.844, 11.125], [6.251, 1.048, 8.316], [8.091, 9.01, 7.622], [5.645, 2.647, 17.65], [3.432, 8.661, 8.194], [2.419, 1.103, 10.459], [9.17, 10.261, 11.845], [0.709, 1.144, 8.189], [7.13, 3.875, 10.56], [4.889, 4.062, 7.321], [9.307, 6.277, 11.172], [2.571, 5.163, 8.022], [4.986, 8.916, 5.794], [1.01, 9.148, 12.477], [1.644, 0.269, 9.25], [10.108, 8.477, 16.498], [0.806, 8.001, 5.301], [0.138, 6.085, 6.966], [6.625, 2.439, 6.171], [4.159, 3.21, 14.845], [8.248, 1.638, 9.833], [4.994, 8.589, 15.661], [9.602, 3.206, 11.415], [8.611, 5.865, 9.76], [1.97, 8.539, 13.606], [2.778, 10.134, 8.187], [10.358, 9.255, 11.35], [1.266, 2.675, 8.077], [3.678, 4.028, 8.388], [6.469, 0.862, 6.691], [1.114, 7.386, 14.39], [4.347, 6.602, 12.929], [4.05, 2.632, 12.236], [7.447, 4.266, 7.951], [7.717, 10.283, 6.635], [4.834, 8.659, 7.4], [3.55, 8.438, 5.107], [7.195, 0.456, 9.504], [1.484, 5.181, 6.796], [7.299, 7.582, 7.385], [1.751, 3.451, 11.499], [7.949, 9.583, 9.096], [7.046, 9.763, 13.4], [5.354, 0.035, 5.766], [3.273, 7.8, 13.015], [2.321, 7.546, 5.729], [0.583, 2.702, 15.138], [5.919, 4.937, 19.393], [4.502, 5.117, 23.764], [6.947, 8.611, 23.812], [8.607, 1.638, 20.001], [7.266, 6.859, 21.999], [8.383, 1.611, 22.279], [2.079, 5.472, 16.585], [4.546, 6.856, 21.803], [0.734, 5.019, 19.66], [3.441, 8.665, 20.185], [9.8, 10.359, 21.802], [8.384, 5.11, 22.285], [9.754, 8.611, 23.76], [4.5, 1.612, 23.754], [3.135, 8.608, 22.281], [6.942, 1.607, 23.804], [9.549, 3.385, 16.114], [5.942, 1.68, 19.97], [11.14, 8.612, 20.022], [10.114, 10.381, 19.763], [3.665, 5.16, 13.229], [9.748, 1.613, 23.756], [1.02, 10.399, 18.24], [2.148, 8.649, 18.598], [11.048, 6.859, 23.388], [0.903, 6.938, 18.215], [3.135, 5.11, 22.286], [5.8, 10.357, 23.383], [7.265, 3.361, 21.997], [2.02, 10.36, 22.001], [7.348, 5.392, 17.952], [8.413, 3.563, 18.104], [6.946, 5.106, 23.815], [8.342, 5.873, 12.418], [9.794, 3.364, 21.803], [5.797, 6.858, 23.391], [3.132, 1.611, 22.284], [4.545, 3.367, 21.805], [9.963, 6.857, 19.721], [8.387, 8.609, 22.285], [4.735, 3.267, 19.6], [2.016, 6.858, 21.994], [0.626, 1.71, 20.0], [3.37, 6.797, 18.436], [8.624, 8.61, 20.153], [9.863, 3.399, 19.637], [9.752, 5.117, 23.761], [4.548, 10.357, 21.799], [2.015, 3.36, 21.994], [3.356, 1.561, 19.984], [6.297, 10.377, 18.234], [3.47, 5.022, 20.144], [4.926, 0.689, 15.713], [1.91, 1.707, 18.419], [7.568, 9.257, 16.186], [11.047, 10.358, 23.39], [4.892, 6.798, 19.703], [1.697, 8.607, 23.811], [1.691, 1.611, 23.813], [5.797, 3.36, 23.39], [0.471, 3.087, 17.858], [1.695, 5.107, 23.811], [8.632, 6.929, 18.205], [4.504, 8.61, 23.753], [4.863, 10.37, 19.703], [11.046, 3.36, 23.388], [7.352, 8.633, 18.49], [5.949, 8.596, 19.992], [7.388, 1.582, 18.282], [7.271, 10.358, 21.991], [9.794, 6.861, 21.803], [7.989, 7.147, 14.703], [6.066, 4.155, 13.333], [7.619, 1.804, 12.366], [8.559, 1.557, 16.488], [7.468, 5.249, 14.074], [8.739, 3.967, 14.336], [3.647, 10.102, 18.053], [8.706, 5.151, 20.148], [2.539, 1.295, 16.375], [2.229, 5.234, 18.386], [5.678, 6.868, 13.841], [1.352, 1.145, 14.742], [3.196, 3.433, 18.114], [3.63, 9.699, 16.093], [4.33, 2.191, 16.294], [0.626, 6.919, 16.154], [9.226, 10.112, 16.289], [6.646, 8.412, 14.675], [2.353, 8.384, 16.598], [2.522, 9.798, 14.511], [10.359, 10.62, 14.959], [6.114, 7.06, 18.029], [7.102, 5.037, 16.045], [9.985, 5.465, 16.221], [4.955, 6.58, 11.461], [8.828, 10.25, 18.202]]}, "run_times": ["melt and quench of 2 cells with the learned potential PET-MAD, 64 runs (170 atoms): 3,146 to 6,176 s each on 4 vCPUs (AMD EPYC, Intel Xeon).", "r²SCAN relaxation, 128 runs (170 atoms): 121 to 944 s each on 16 vCPUs (AMD EPYC, Intel Xeon).", "HSE06 single point, 4 runs (170 atoms): 525 to 1,645 s each on 16 vCPUs (AMD EPYC, Intel Xeon)."]}